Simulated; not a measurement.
{"formula": "BeGeAsP", "space_group": "Cc", "property": "Pockels effect", "method": {"name": "r²SCAN perturbation theory for χ⁽²⁾, the Raman tensors, the Born charges and the vibrations at Γ, in a clamped cell at 0 K and at low optical frequency", "program": "The DFT code, with our own scripts for combining those by Veithen, Gonze and Ghosez's formula", "known_error": "In our tests on three crystals whose gaps in r²SCAN are under 1.5 eV, CdSe's r was 0.9 times the measured one, GaAs's 1.4 times, and CuCl's had the wrong sign."}, "notes": ["r is in Voigt's notation, with x along a, y along b and z normal to both. Symmetry gives the entries that aren't listed, and all change sign in the inverted crystal.", "Each largest value is over all polarisations of the light and directions of the field. The field's sense, which isn't given, is the one that makes r positive, and its parts' signs follow that.", "A field E changes the refractive index n by −n³rE/2.", "The electrons' and the ions' parts are given for the six largest entries only."], "values": {"largest_r_pm_per_V": 1.52, "largest_n3r_pm_per_V": 52.2, "largest_n3r_over_the_permittivity_along_the_field_pm_per_V": 4.51, "of_the_largest_r": {"light_polarised": "at θ = 62° from z and φ = 180° from x", "field": "at θ = 57° from z and φ = 180° from x", "electrons_part_pm_per_V": 2.08, "ions_part_pm_per_V": -0.56, "clamped_permittivity_along_the_field": 11.6, "vibrations_that_give_most": [{"frequency_cm-1": 535, "part_pm_per_V": -0.7, "kinetic_energy": "87% on Be"}, {"frequency_cm-1": 164, "part_pm_per_V": 0.32, "kinetic_energy": "51% on As and 38% on Ge"}, {"frequency_cm-1": 380, "part_pm_per_V": -0.25, "kinetic_energy": "74% on P and 22% on Ge"}]}, "r_pm_per_V": {"r23": -1.24, "r13": 1.22, "r42": -1.12, "r51": 1.1, "r11": -0.48, "r62": 0.15, "r53": 0.12, "r21": 0.12, "r31": 0.04, "r33": -0.03}, "electrons_parts_pm_per_V": {"r23": -1.44, "r13": 1.45, "r42": -1.45, "r51": 1.45, "r11": -0.66, "r62": 0.06}, "ions_parts_pm_per_V": {"r23": 0.2, "r13": -0.23, "r42": 0.33, "r51": -0.35, "r11": 0.19, "r62": 0.09}, "refractive_indices_for_light_polarised": {"at θ = 41° from z and φ = 0° from x": 3.18, "along b": 3.224, "at θ = 49° from z and φ = 180° from x": 3.252}}, "structure": {"cell": {"a": 7.485, "b": 7.485, "c": 6.491, "beta": 125.17}, "sites": [["Be", "4a", 0, 0.1336, 0], ["Ge", "4a", 0.0134, 0.3802, 0.5], ["As", "4a", 0.1179, 0.1106, 0.7502], ["P", "4a", 0.1448, 0.3625, 0.2499]], "relaxed_in": "r²SCAN", "starting_structure": "a calculated one from the Open Quantum Materials Database"}, "ground_state": {"method": "r²SCAN", "program": "dft", "energy_above_hull_meV_per_atom": 3, "magnetic_order": "none"}, "notes_on_the_results": {"notes": ["The electrons' response keeps r²SCAN's own gap, which is about 1.0 eV on its k-mesh, though a mesh can miss the band edges. The cell is clamped, as above its acoustic resonances, so the part that a piezoelectric strain adds is left out.", "The product n³r is largest for about the same light and field as r.", "The ratio of n³r to the clamped permittivity along the field is largest for about the same light and field as r.", "The remaining notes are on the crystal's structure and ground state.", "At its size, the gap in r²SCAN is typically 20 to 40% too narrow, by our tests, and can be under half the real one."]}, "run_times": {"this_property": ["r²SCAN DFPT Raman tensors and χ⁽²⁾ with their ground state (8 atoms, 100 k-points, 800-point k-mesh for the density and further k-points of its own for the field's response): 7.2 min on 16 vCPUs (AMD EPYC).", "r²SCAN DFPT Γ-point phonons, permittivity and Born charges with their ground state (8 atoms, 147 k-points, 686-point k-mesh for the density and further k-points of its own for the field's response): 1.8 min on 16 vCPUs (AMD EPYC).", "Together these used 2.4 vCPU-hours."]}}